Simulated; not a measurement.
{"material": "amorphous Ga₂₆Ge₂₅Se₄₉", "family": "infrared chalcogenide glasses", "design": {"base": "Se", "second": "Ga", "second_percent": 26, "third": "Ge", "third_percent": 25, "fourth": null, "fourth_percent": 0}, "nominal_atomic_percent": {"Ga": 26.0, "Ge": 25.0, "Se": 49.0}, "method": "One cell of this glass, which learned potentials quenched from the melt and DFT then relaxed. One cell's values scatter about the glass's. The melts were cooled under a load, which was chosen to bring six trial glasses near their measured densities. So fast a quench leaves more disorder than a real glass has, and the composition may really crystallise or unmix. VASP then calculated the cells in r²SCAN+rVV10 at one k-point, without spin. A cell counts as relaxed if no force is over 0.15 eV/Å. A learned potential proposes how the ions follow a strain or a field, and directions in which it slides are pinned. That can leave one cell's modulus a fifth too high. The moduli are Voigt's averages, an upper bound. Neighbours are counted within 0.4 Å of the sum of their covalent radii but not across four-membered rings, and their means are over the atoms. The mean bond length averages each kind of bond's median. The formation energy is from the elements' crystals and molecules, whose runs had their own cutoff and k-meshes, with no correction. The electrons' responses are plain r²SCAN's. The spectrum is of independent electrons on a finer mesh, with the empty bands raised by HSE06's shift. Tauc's line is fitted where α is 100,000 to 400,000 per cm. The index is at 1550 nm, from that spectrum alone. The index leaves out the defects' absorption, below the Tauc gap or under 0.25 eV in r²SCAN. A nearly gapless cell's index can be a fifth from the others'.", "check_against_measurements": {"summary": "Against measurements on chalcogenide films and glasses, this method's mean error, and its root-mean-square error in a change, were: density 3% low and 4% (32 cases, and 1 with no value); Young's modulus 14% low and 20% (32 cases); index 7% high and 11% (18 cases); dielectric constant κ 4% high and 24% (8 cases, and 2 with no value); Tauc gap 22% low and 29% (27 cases). Over amorphous materials of all sorts, they were 1% high and 2% for 50 bond lengths, and 1% high and 13% for 53 coordination numbers. Between like materials the Tauc gap did no better than predicting no change. There were too few cases to judge dielectric constant κ. No formation energy or thermal conductivity was compared.", "properties": {"density": {"bar": "met", "least_change_taken_as_resolved": "10%"}, "Young's modulus": {"bar": "missed, with an error in a change of 20%, against a bar of 13% and 44% for predicting no change", "least_change_taken_as_resolved": "22%"}, "refractive index": {"bar": "missed, with an error in a change of 11%, against a bar of 3.5% and 22% for predicting no change", "least_change_taken_as_resolved": "13%"}, "mean bond length": {"bar": "missed, with an error in a change of 2.7% among films, against a bar of 2% and 22% for predicting no change", "least_change_taken_as_resolved": "4%"}, "mean coordination number": {"bar": "missed, with an error in a change of 13% (15% among films), against a bar of 10% and 69% for predicting no change", "least_change_taken_as_resolved": "17%"}}, "failed": {"Tauc gap, between like materials": "an error in a change of 29%, against a bar of 9% and 24% for predicting no change"}}, "atoms_in_the_cell": {"Ga": 26, "Ge": 25, "Se": 49}, "density_g_per_cm3": 4.831, "youngs_modulus_gpa": 43.539, "mean_coordination": 3.22, "mean_bond_length_angstrom": 2.472, "formation_energy_ev_per_atom": -0.347, "static_dielectric_constant": 14.789, "refractive_index": 3.108, "tauc_gap_ev": 1.13, "bulk_modulus_gpa": 31.489, "shear_modulus_gpa": 17.147, "electronic_dielectric_constant": 9.192, "hse06_gap_between_levels_at_gamma_ev": 1.173, "failures": [], "structure_from_the_learned_potential": {"cubic_cell_side_angstrom": 13.752, "positions_angstrom": {"Ga": [[1.692, 10.842, 9.216], [1.073, 0.919, 11.09], [10.288, 1.613, 11.674], [9.123, 2.668, 3.821], [12.229, 10.532, 7.212], [3.938, 6.321, 12.97], [0.806, 8.621, 0.391], [6.705, 1.258, 10.401], [3.202, 5.393, 6.763], [3.153, 11.09, 13.049], [10.248, 3.97, 6.906], [5.209, 10.796, 7.065], [0.524, 0.198, 6.998], [13.048, 11.554, 0.457], [4.37, 2.405, 13.137], [8.634, 10.072, 5.49], [6.627, 12.432, 3.62], [10.827, 3.022, 13.588], [8.14, 8.922, 1.882], [1.086, 3.535, 1.014], [7.624, 4.526, 12.256], [13.298, 11.946, 4.61], [11.272, 5.656, 11.102], [7.506, 1.452, 0.749], [9.226, 6.523, 4.652], [1.809, 8.938, 5.634]], "Ge": [[10.754, 9.651, 12.121], [4.618, 2.236, 4.445], [4.959, 7.589, 1.068], [11.541, 11.476, 10.568], [0.079, 0.871, 3.124], [2.005, 6.318, 3.411], [1.873, 7.582, 12.199], [8.831, 11.465, 10.252], [12.027, 5.22, 3.165], [7.346, 0.011, 6.441], [7.083, 2.247, 5.164], [7.368, 6.242, 6.216], [11.329, 3.871, 9.155], [10.323, 7.46, 8.265], [8.847, 10.037, 13.608], [5.191, 9.963, 0.231], [0.52, 2.641, 6.54], [1.342, 4.283, 10.142], [4.167, 7.515, 3.44], [13.027, 3.056, 4.35], [5.09, 6.044, 5.277], [9.19, 13.186, 12.087], [7.429, 13.124, 8.909], [5.325, 4.581, 9.469], [3.571, 0.305, 0.578]], "Se": [[1.846, 3.911, 3.236], [11.767, 1.605, 9.77], [5.595, 11.589, 9.247], [8.412, 3.019, 10.522], [6.886, 0.059, 12.603], [0.205, 7.413, 2.369], [0.042, 6.321, 11.003], [6.172, 10.376, 2.474], [5.177, 12.818, 5.635], [3.201, 9.643, 3.904], [12.102, 12.856, 6.578], [10.875, 2.069, 5.467], [12.216, 12.749, 2.589], [9.741, 8.782, 3.728], [6.413, 3.564, 0.359], [9.797, 5.251, 13.125], [12.135, 9.281, 0.38], [9.491, 4.896, 2.878], [1.005, 1.112, 0.871], [4.559, 2.397, 10.611], [2.913, 2.984, 6.688], [12.824, 12.805, 12.168], [9.738, 1.625, 1.662], [9.974, 7.741, 10.874], [5.912, 6.084, 11.414], [13.202, 9.865, 9.291], [2.776, 9.629, 11.109], [13.221, 9.608, 5.179], [9.529, 12.218, 0.514], [7.903, 6.958, 8.424], [1.23, 6.545, 5.749], [3.275, 13.186, 12.01], [13.521, 4.427, 8.072], [12.653, 4.415, 0.669], [6.887, 9.972, 12.264], [6.097, 0.708, 2.543], [11.206, 5.977, 5.888], [1.546, 10.894, 1.112], [5.488, 4.411, 3.589], [9.937, 9.916, 7.53], [6.473, 9.21, 5.804], [2.662, 4.208, 13.053], [7.777, 3.845, 6.929], [1.577, 13.292, 4.658], [7.165, 6.816, 1.429], [3.116, 5.872, 9.163], [8.781, 12.421, 4.81], [1.916, 13.193, 8.788], [3.033, 9.565, 7.609]]}}, "structure_relaxed_by_dft": {"cubic_cell_side_angstrom": 13.711, "positions_angstrom": {"Ga": [[1.843, 10.901, 9.28], [1.12, 0.972, 11.157], [10.321, 1.597, 11.649], [9.014, 2.661, 3.715], [12.302, 10.487, 7.265], [3.796, 6.604, 12.775], [1.111, 8.548, 0.263], [6.618, 1.245, 10.402], [3.137, 5.43, 6.823], [3.26, 11.16, 13.171], [10.084, 3.868, 6.836], [5.25, 10.732, 7.029], [0.604, 0.202, 6.993], [13.098, 11.472, 0.436], [4.234, 2.579, 13.229], [8.714, 10.076, 5.448], [6.659, 12.392, 3.555], [10.787, 3.058, 13.54], [8.214, 8.823, 1.879], [0.997, 3.705, 0.968], [7.532, 4.516, 12.177], [13.281, 11.927, 4.604], [11.133, 5.403, 10.98], [7.434, 1.421, 0.675], [9.208, 6.486, 4.616], [1.858, 8.925, 5.635]], "Ge": [[10.796, 9.498, 12.088], [4.379, 2.254, 4.421], [5.007, 7.488, 1.054], [11.539, 11.373, 10.592], [13.672, 0.901, 3.096], [1.992, 6.284, 3.421], [1.876, 7.845, 11.677], [8.885, 11.456, 10.144], [12.063, 5.169, 3.218], [7.334, 0.043, 6.372], [6.937, 2.256, 5.05], [7.349, 6.251, 6.18], [11.127, 3.726, 9.046], [10.415, 7.461, 8.208], [8.872, 9.919, 13.537], [5.243, 9.892, 0.302], [0.45, 2.609, 6.501], [1.122, 4.037, 10.126], [4.17, 7.452, 3.424], [12.82, 2.966, 4.373], [5.038, 6.053, 5.329], [9.214, 13.131, 12.052], [7.43, 13.143, 8.864], [5.2, 4.579, 9.444], [3.351, 0.631, 0.922]], "Se": [[1.814, 3.891, 3.2], [11.689, 1.485, 9.663], [5.668, 11.533, 9.206], [8.354, 2.947, 10.512], [6.866, 13.68, 12.523], [0.265, 7.341, 2.247], [13.466, 5.806, 11.212], [6.269, 10.276, 2.497], [5.192, 12.725, 5.579], [3.284, 9.612, 3.918], [12.15, 12.82, 6.638], [10.704, 1.956, 5.4], [12.163, 12.695, 2.592], [9.826, 8.726, 3.716], [6.378, 3.572, 0.37], [9.676, 5.234, 13.043], [12.24, 9.193, 0.315], [9.556, 4.892, 2.828], [0.708, 1.278, 0.817], [4.491, 2.412, 10.668], [2.888, 3.002, 6.616], [12.81, 12.763, 12.147], [9.682, 1.582, 1.584], [9.988, 7.633, 10.805], [5.875, 6.099, 11.337], [13.311, 9.844, 9.354], [3.204, 9.928, 11.07], [13.235, 9.589, 5.185], [9.485, 12.121, 0.517], [7.997, 6.877, 8.377], [1.192, 6.557, 5.759], [3.322, 13.344, 12.351], [13.384, 4.357, 8.017], [12.496, 4.553, 0.733], [6.884, 9.896, 12.213], [5.952, 0.618, 2.392], [11.136, 5.883, 5.926], [1.592, 10.908, 1.219], [5.376, 4.404, 3.617], [9.97, 9.942, 7.508], [6.564, 9.174, 5.766], [2.566, 4.376, 12.968], [7.626, 3.8, 6.866], [1.586, 13.291, 4.603], [7.219, 6.717, 1.491], [2.965, 5.786, 9.214], [8.813, 12.429, 4.741], [2.014, 13.262, 8.815], [3.079, 9.542, 7.612]]}}, "run_times": ["melt and quench on a learned NEP in LAMMPS, and an anneal on PET-MAD-S 1.6, 6 runs (100 atoms): 1,034 to 1,424 s each on 4 vCPUs (AMD EPYC).", "r²SCAN+rVV10 relaxation in VASP, 6 runs (100 atoms): 292 to 895 s each on 16 vCPUs (AMD EPYC, Intel Xeon).", "r²SCAN response to a field in VASP, 4 runs (100 atoms): 1,167 to 1,825 s each on 16 vCPUs (AMD EPYC, Intel Xeon).", "r²SCAN+rVV10 force constants in VASP, 4 runs (100 atoms): 528 to 638 s each on 16 vCPUs (AMD EPYC).", "r²SCAN+rVV10 elastic constants in VASP, 6 runs (100 atoms): 518 to 795 s each on 16 vCPUs (AMD EPYC, Intel Xeon).", "HSE06 levels in VASP, 4 runs (100 atoms): 148 to 230 s each on 16 vCPUs (AMD EPYC).", "r²SCAN optical spectrum in VASP, 4 runs (100 atoms): 319 to 566 s each on 16 vCPUs (AMD EPYC)."]}